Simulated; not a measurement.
{"formula": "Ca3CoGa3Ge2", "space_group": "P-62m", "property": "Bader charges", "method": {"name": "r²SCAN, with Bader's analysis of the density", "program": "our DFT code", "known_error": "In our tests on over 100 crystals, our DFT code's and VASP's mean charges of an element differed by 0.01 e in the median, and by about 0.3 e at most, in perchlorates, where our DFT code's match a calculation with all the electrons."}, "notes": ["A Bader charge is not an oxidation state: in a salt it's usually smaller, and in an alloy it also counts how the atoms share the space.", "Our own script averages the atoms' charges, and gives any maximum of the density on a bond between two like atoms of a non-metal or metalloid to those atoms.", "Electrons between the atoms, as in an electride, count as an atom's unless the density has a maximum there.", "The remaining notes are on the crystal's structure and ground state.", "r²SCAN puts the magnetic metals Cr, Fe and Co too low in energy beside many of their compounds, so one that has been made can seem unstable, most of all where that element is among its competing phases.", "r²SCAN can give a metal moments that are too large, or that the real one lacks, and can choose the wrong order."], "caution": "The crystal's structure or ground state is in some doubt; see the notes after the results.", "values": {"mean_charges_e": {"Ca": 1.33, "Co": -0.55, "Ga": -0.26, "Ge": -1.32}, "mean_basin_volumes_Å3": {"Ca": 13.5, "Co": 19.0, "Ga": 20.8, "Ge": 28.5}}, "structure": {"cell": {"a": 6.947, "c": 4.284}, "sites": [["Ca", "3f", 0.419, 0, 0], ["Co", "1a", 0, 0, 0], ["Ga", "3g", 0.7703, 0, 0.5], ["Ge", "2d", "1/3", "2/3", 0.5]], "relaxed_in": "r²SCAN", "starting_structure": "a calculated one from the Alexandria database"}, "ground_state": {"method": "r²SCAN", "program": "our DFT code", "energy_above_hull_meV_per_atom": 117, "magnetic_order": "antiferromagnetic"}, "notes_on_the_results": {"notes": ["The remaining notes are on the crystal's structure and ground state.", "In its magnetic order, a distortion strains the crystal by up to 0.6% and shifts atoms by up to 0.04 Å, which is averaged out in the structure that is given."]}, "run_times": {"this_property": ["Our DFT code, r²SCAN single point with Bader charges (18 atoms, 384 k-points, spin-polarised): 6.3 min on 16 vCPUs (Intel Xeon)."]}}